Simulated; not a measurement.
{"formula": "AcMgPuO6", "space_group": "P312", "property": "electric field gradients and quadrupole couplings", "method": {"name": "r²SCAN+U (U = 1 eV on Pu)", "program": "dft", "known_error": "In our tests on 74 crystals, none a known magnet or with a U, 83 quadrupole couplings lay typically 10% from the measured ones, but small ones can be far off, and in four salts with nearly degenerate d orbitals Fe's Mössbauer splittings were mostly 1.6 to 3 times too large."}, "notes": ["The gradients are for atoms at rest. Vzz is the tensor's principal value of largest size. A coupling is the size of eQVzz/h, for the isotope's tabulated quadrupole moment Q (Stone, IAEA, INDC(NDS)-0833, 2021).", "Spin–orbit coupling is left out, which can move the gradients at and beside Pu. In our tests it moved some heavy elements' by next to nothing, and Bi's in Bi₂Se₃ by over half.", "We haven't compared a gradient at Ac with measurement, so the known error doesn't cover it.", "The gradients are those of the magnetic state, whose order, uneven filling of the orbitals or slight distortion can give a site a gradient or an asymmetry that the structure's symmetry forbids. Where it makes a site's atoms differ, the largest is given. An NQR line leaves out the hyperfine field of that order, which would split it.", "The remaining notes are on the crystal's structure and ground state.", "With spin–orbit coupling a gap in r²SCAN+U is usually too narrow, so it needn't be nearer the real one than the gap without.", "r²SCAN+U can choose the wrong magnetic order, or give one to a crystal that really has none."], "caution": "The crystal's structure or ground state is in some doubt; see the notes after the results.", "values": {"sites": {"Mg": {"Vzz_1e21_V_per_m2": 0.24, "asymmetry": 0.0, "Vzz_axis": "along c", "isotope": "25Mg", "quadrupole_coupling_size_MHz": 1.14, "highest_NQR_line_MHz": 0.343}, "Ac": {"Vzz_1e21_V_per_m2": -20.9, "asymmetry": 0.0}, "Pu": {"Vzz_1e21_V_per_m2": null}, "O": {"Vzz_1e21_V_per_m2": 5.04, "asymmetry": 0.03, "isotope": "17O", "quadrupole_coupling_size_MHz": 3.12, "highest_NQR_line_MHz": 0.936}}}, "structure": {"cell": {"a": 5.39, "c": 5.378}, "sites": [["Mg", "1a", 0, 0, 0], ["Ac", "1d", "1/3", "2/3", 0.5], ["Pu", "1e", "2/3", "1/3", 0], ["O", "6l", 0.3464, 0.04, 0.2077]], "relaxed_in": "r²SCAN+U (U = 1 eV on Pu)", "starting_structure": "a calculated one from the Alexandria database"}, "ground_state": {"method": "r²SCAN+U", "program": "dft", "energy_above_hull_meV_per_atom": 44, "magnetic_order": "ferromagnetic", "kind_of_order_is_decided_in_this_method": false}, "notes_on_the_results": {"notes": ["In 10²¹ V/m², Vzz comes out as +8.05 (asymmetry 0.00) at Pu. That isn't given as a value, since the f shell may be partly filled, and this calculation can't be relied on for which of its orbitals are filled.", "The remaining notes are on the crystal's structure and ground state.", "The ground state's moments on plutonium are the spins alone, without the orbital moments that spin–orbit coupling brings. The real moments on plutonium, and their order, may be quite different, or they may vanish.", "The magnetic order is undecided, since the lowest states are too close to rank with confidence.", "The gap depends on the order: in r²SCAN+U and on the same k-points, another state, with opposed spins and no net moment, has a gap that is 0.06 eV wider.", "The electrons with a U may settle in several states, and this is the lowest that a search found in this cell."]}, "run_times": {"this_property": ["r²SCAN+U single point with electric field gradients (9 atoms, 392 k-points, spin-polarised): 75 s on 4 vCPUs (Intel Xeon)."]}}